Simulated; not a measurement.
{"formula": "C6H5Cl3Se", "space_group": "P-1", "property": "refractive index and optical absorption", "method": {"name": "r²SCAN+rVV10 by independent particles, moved to HSE06's gap, without excitons, local fields, phonons or spin–orbit coupling", "program": "dft", "known_error": "In our tests on 54 crystals with direct gaps over 1.2 eV, it missed the refractive index measured below the gap by 3% on average, while Abbe numbers were about a quarter too high, and absorption near the edge was often only half the measured."}, "notes": ["Local fields would lower the index and the absorption most for light polarised perpendicular to its chains.", "The onsets share the error of HSE06's gap. In our tests on 150 semiconductors to which it gave 1 to 4 eV, HSE06 missed the measured gap by 0.3 eV on average, and was up to about 1 eV too narrow in ionic ones.", "Coordinates of k are in the reciprocal axes of the conventional cell.", "The remaining notes are on the crystal's structure and ground state.", "The gap in r²SCAN+rVV10 is typically 20 to 30% too narrow, by our tests."], "values": {"refractive_index_at_long_wavelengths": 2.06, "electronic_permittivity": 4.25, "refractive_index_at_589_nm": 2.17, "refractive_index_at_589_nm_by_polarisation": {"at 4° from b": 2.12, "nearly perpendicular to the bc plane": 2.17, "nearly perpendicular to the ab plane": 2.23}, "birefringence_at_long_wavelengths": 0.098, "birefringence_at_589_nm": 0.109, "abbe_number": 12, "onset_of_direct_absorption_at_1_per_μm_eV": 3.47, "onset_above_band_gap_eV": 0.45, "onset_of_direct_absorption_at_10_per_μm_eV": 3.69, "direct_absorption_at_589_nm_per_μm": 0, "efficiency_of_an_ideal_solar_cell_0.5_μm_thick_by_direct_absorption_percent": 2.2}, "structure": {"cell": {"a": 7.062, "b": 8.495, "c": 13.65, "alpha": 99.02, "beta": 92.88, "gamma": 90.56}, "sites": [["C", "2i", 0.1424, 0.2941, 0.2966], ["C", "2i", 0.1412, 0.2957, 0.3985], ["C", "2i", 0.1464, 0.1503, 0.2322], ["C", "2i", 0.1508, 0.0102, 0.2722], ["C", "2i", 0.1524, 0.0089, 0.3739], ["C", "2i", 0.1473, 0.1536, 0.437], ["C", "2i", 0.3488, 0.895, 0.7001], ["C", "2i", 0.3479, 0.5699, 0.6242], ["C", "2i", 0.3461, 0.6236, 0.7255], ["C", "2i", 0.3452, 0.7843, 0.7649], ["C", "2i", 0.3522, 0.6824, 0.5606], ["C", "2i", 0.3542, 0.8442, 0.5985], ["H", "2i", 0.1387, 0.4047, 0.2666], ["H", "2i", 0.1344, 0.4084, 0.4478], ["H", "2i", 0.1456, 0.1493, 0.1528], ["H", "2i", 0.1571, 0.8984, 0.4037], ["H", "2i", 0.1479, 0.1549, 0.5166], ["H", "2i", 0.3487, 0.021, 0.7296], ["H", "2i", 0.3469, 0.444, 0.5949], ["H", "2i", 0.3422, 0.824, 0.8441], ["H", "2i", 0.3542, 0.643, 0.4811], ["H", "2i", 0.3609, 0.9316, 0.5487], ["Se", "2i", 0.1545, 0.8081, 0.1814], ["Se", "2i", 0.349, 0.4696, 0.8178], ["Cl", "2i", 0.0988, 0.133, 0.9154], ["Cl", "2i", 0.0786, 0.3128, 0.7011], ["Cl", "2i", 0.1275, 0.5913, 0.913], ["Cl", "2i", 0.3743, 0.8921, 0.0857], ["Cl", "2i", 0.4201, 0.7166, 0.3002], ["Cl", "2i", 0.3967, 0.411, 0.0923]], "relaxed_in": "r²SCAN+rVV10", "starting_structure": "a measured one from the Crystallography Open Database"}, "ground_state": {"method": "r²SCAN+rVV10", "program": "dft", "energy_above_hull_meV_per_atom": 180, "magnetic_order": "none"}, "notes_on_the_results": {"notes": ["Every transition is moved up by 0.66 eV, which makes the least direct gap 3.02 eV, as in HSE06. That is also its band gap.", "The transition across r²SCAN+rVV10's least direct gap, at the zone-boundary point k = (0, 0, 0.5), is forbidden or nearly so: its Kane energy 2|p|²/m is under 0.01 eV. The first transition at that point whose mean Kane energy is 1 eV or more lies 0.93 eV higher.", "Direct absorption that is under 1 per μm, but can still matter in a thick piece, begins at the least direct gap of 3.02 eV.", "Some polarisation reaches 1 per μm at 3.21 eV, and at 3.54 eV all of them do, a spread of 0.33 eV. The first polarisation lies at 35° from a and the last at 34° from a, 63° apart. In between, the strongest absorption falls back to 1.3 per μm, at 3.43 eV.", "Up to 10 eV, the mean ε₂, smoothed by 0.1 eV, has peaks of 4.7 at 4.1 eV, 10 at 6.1 eV, 1.5 at 8.0 eV and 1.6 at 8.8 eV.", "Sunlight (AM1.5G) offers 1.8 mA/cm² above the band gap of 3.02 eV, of which a film 500 nm thick on a mirror, with no reflection at its front, absorbs 0.9. With only the radiative loss of a perfect absorber with that gap, a film's efficiency would be 2.2%."]}, "run_times": {"this_property": ["HSE06 single point with band energies (60 atoms, 12 k-points, bands at 6 k-points): 38 s on 32 vCPUs (Intel Xeon).", "r²SCAN+rVV10 single point with independent-particle optics (60 atoms, 24 k-points, 12-point k-mesh for the optics, 306 bands, k·p interpolation between the k-points): 81 s on 16 vCPUs (AMD EPYC).", "r²SCAN+rVV10 single point with independent-particle optics (60 atoms, 24 k-points, 1 k-point for the optics, 84 empty bands): 59 s on 16 vCPUs (AMD EPYC).", "Together these used 58 vCPU-minutes."]}}